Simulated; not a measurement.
{"formula": "Mn3CoPt12", "space_group": "P4/mmm", "property": "magnetic ground state among collinear orders", "method": {"name": "r²SCAN", "program": "dft", "known_error": "On metals of V to Ni other than oxides and halides in our tests, it told rightly whether a magnet has a net moment or is an antiferromagnet in 82 of 96, made strong magnets' net moments 14% too large on average, and gave moments to 13 of 22 that have no magnetic order. Its competing phases and elements may have used any of our builds. Put on one zero, their energies agreed within 0.13 meV per atom in nine of ten, but about one magnetic run in fifty ended in another state."}, "notes": ["The moments are spins alone, and a site's is that within a sphere whose radius is about 0.4 of its atom's shortest bond.", "A label such as Mn1 counts that element's sites, in the structure's order.", "The values with spin–orbit coupling rest on a further run, with no atom moved and the spins started along c. All the others leave it out.", "The polarisation is averaged over about 0.1 eV.", "Moments that are too large can reverse the polarisation's sign, as they do in iron.", "r²SCAN puts the magnetic metals Cr, Fe and Co too low in energy beside many of their compounds, so one that has been made can seem unstable, most of all where that element is among its competing phases.", "In our tests r²SCAN made most magnetic metals' net moments too large, a few by over half. A weak moment can be several times too large, and even a large one may not be real."], "caution": "Some of these results are doubtful; see the notes after them.", "values": {"magnetic_order": "ferromagnetic", "kind_of_order_is_decided_in_this_method": true, "net_moment_μB_per_formula_unit": 17.22, "magnetisation_T": 0.85, "site_moments_μB": {"Mn1": 4.05, "Mn2": 4.08, "Co": 2.37, "Pt1": 0.24, "Pt2": 0.29, "Pt3": 0.24, "Pt4": 0.22, "Pt5": 0.26}, "spin_polarisation_at_fermi_level_percent": 21, "with_spin_orbit": {"sizes_of_spin_moments_μB": {"Mn": 4.05, "Co": 2.35, "Pt": 0.2}, "net_spin_moment_μB_per_formula_unit": 16.62}, "without_it_on_the_same_k_points": {"sizes_of_spin_moments_μB": {"Mn": 4.07, "Co": 2.37, "Pt": 0.21}, "net_spin_moment_μB_per_formula_unit": 16.81}, "list_of_orders": [{"order": "parallel spins", "energy_meV_per_magnetic_atom": 0}, {"order": "spins opposed in all of the Mn1–Mn1 pairs at 3.89 Å, none of the Co–Mn2 pairs at 3.91 Å and none of the Mn1–Mn2 pairs at 3.92 Å", "energy_meV_per_magnetic_atom": 11.8}, {"order": "spins opposed in half of the Mn1–Mn1 pairs at 3.89 Å, all of the Co–Mn2 pairs at 3.91 Å and all of the Mn1–Mn2 pairs at 3.92 Å", "energy_meV_per_magnetic_atom": 22}, {"order": "Co opposed to Mn (spins opposed in none of the Mn1–Mn1 pairs at 3.89 Å, all of the Co–Mn2 pairs at 3.91 Å and none of the Mn1–Mn2 pairs at 3.92 Å)", "energy_meV_per_magnetic_atom": 23}]}, "structure": {"cell": {"a": 3.895, "c": 15.651}, "sites": [["Mn", "1a", 0, 0, 0], ["Mn", "2g", 0, 0, 0.2502], ["Co", "1b", 0, 0, 0.5], ["Pt", "1c", 0.5, 0.5, 0], ["Pt", "1d", 0.5, 0.5, 0.5], ["Pt", "2h", 0.5, 0.5, 0.2514], ["Pt", "4i", 0, 0.5, 0.1255], ["Pt", "4i", 0, 0.5, 0.3773]], "relaxed_in": "r²SCAN", "starting_structure": "a calculated one from the Alexandria database"}, "ground_state": {"method": "r²SCAN", "program": "dft", "energy_above_hull_meV_per_atom": 3}, "notes_on_the_results": {"notes": ["By their coarse meshes of k-points, the list's energies can be several meV off.", "This is the lowest state found from 14 collinear starts. The list's distances and energies, per Mn or Co atom, are from rougher runs with fewer k-points, on the structure relaxed from parallel spins. With the two compared states relaxed and with the full k-points, the best other state lies 6.2 meV per Mn or Co atom higher. The list leaves out further states, from +32 up."]}}